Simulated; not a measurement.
{"formula": "La5Mg4In4", "space_group": "I4/m", "property": "electric field gradients and quadrupole couplings", "method": {"name": "r²SCAN", "program": "dft", "known_error": "In our tests on 74 crystals, none a known magnet or with a U, 83 quadrupole couplings lay typically 10% from the measured ones, but small ones can be far off, and in four salts with nearly degenerate d orbitals Fe's Mössbauer splittings were mostly 1.6 to 3 times too large."}, "notes": ["The gradients are for atoms at rest. Vzz is the tensor's principal value of largest size. A coupling is the size of eQVzz/h, for the isotope's tabulated quadrupole moment Q (Stone, IAEA, INDC(NDS)-0833, 2021). A site's number counts its element's sites in the structure's order.", "Spin–orbit coupling is left out, which can move the gradients at and beside In. In our tests it moved some heavy elements' by next to nothing, and Bi's in Bi₂Se₃ by over half.", "The gradients are those of the magnetic state, whose order, uneven filling of the orbitals or slight distortion can give a site a gradient or an asymmetry that the structure's symmetry forbids. Where it makes a site's atoms differ, the largest is given. An NQR line leaves out the hyperfine field of that order, which would split it."], "caution": "Some of these results are doubtful; see the notes after them.", "structure": {"cell": {"a": 12.786, "c": 4.75}, "sites": [["La", "2a", 0, 0, 0], ["La", "8h", 0.2962, 0.3677, 0], ["Mg", "8h", 0.1035, 0.5761, 0], ["In", "8h", 0.0555, 0.2576, 0]], "relaxed_in": "r²SCAN", "starting_structure": "a calculated one from the Alexandria database"}, "values": {"sites": {"La1": {"Vzz_1e21_V_per_m2": 10.5, "asymmetry": 0.0, "isotope": "139La", "quadrupole_coupling_size_MHz": 52.2, "highest_NQR_line_MHz": 11.2}, "La2": {"Vzz_1e21_V_per_m2": 7.62, "asymmetry": 0.04, "isotope": "139La", "quadrupole_coupling_size_MHz": 38.0, "highest_NQR_line_MHz": 8.13}, "Mg": {"Vzz_1e21_V_per_m2": 0.86, "asymmetry": 0.27, "isotope": "25Mg", "quadrupole_coupling_size_MHz": 4.13, "highest_NQR_line_MHz": 1.22}, "In": {"Vzz_1e21_V_per_m2": 6.78, "asymmetry": 0.71, "Vzz_axis": "at right angles to c", "isotope": "115In", "quadrupole_coupling_size_MHz": 127, "highest_NQR_line_MHz": 20.2}}}, "ground_state": {"method": "r²SCAN", "program": "dft", "energy_above_hull_meV_per_atom": 61, "magnetic_order": "ferromagnetic"}, "notes_on_the_results": {"notes": ["By Löwdin's projections, In's p orbital along the axis of Vzz holds 1.00 electrons, and the two across it 1.00 each on average. These counts move charge from anions to cations, so they compare only between sites with like neighbours, and to about 0.03 electron. In our tests an imbalance of under 0.2 electron followed the gradient poorly.", "At La1, La2 and Mg, a coarser mesh of k-points may change the gradient by up to a quarter, or by 0.04 × 10²¹ V/m² where it is small.", "The remaining notes are on the crystal's structure and ground state.", "DFT often gives a metal weak moments that the real one lacks, so this one's may not be real."]}, "run_times": {"this_property": ["r²SCAN single point with electric field gradients, 2 runs (13 atoms, spin-polarised): 37 s (324 k-points) and 95 s (648 k-points) on 16 vCPUs (AMD EPYC).", "r²SCAN single point (13 atoms, 324 k-points, spin-polarised): 63 s on 16 vCPUs (AMD EPYC).", "Together these used 52 vCPU-minutes."]}}